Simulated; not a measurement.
{"formula": "Ti4MnRu3", "space_group": "P4/mmm", "property": "electric field gradients and quadrupole couplings", "method": {"name": "r²SCAN", "program": "dft", "known_error": "In our tests on 74 crystals, none a known magnet or with a U, 83 quadrupole couplings lay typically 10% from the measured ones, but small ones can be far off, and in four salts with nearly degenerate d orbitals Fe's Mössbauer splittings were mostly 1.6 to 3 times too large."}, "notes": ["The gradients are for atoms at rest. Vzz is the tensor's principal value of largest size. A coupling is the size of eQVzz/h, for the isotope's tabulated quadrupole moment Q (Stone, IAEA, INDC(NDS)-0833, 2021). A site's number counts its element's sites in the structure's order.", "The gradients are those of the magnetic state, whose order, uneven filling of the orbitals or slight distortion can give a site a gradient or an asymmetry that the structure's symmetry forbids. Where it makes a site's atoms differ, the largest is given. An NQR line leaves out the hyperfine field of that order, which would split it.", "The remaining notes are on the crystal's structure and ground state.", "r²SCAN can give a metal moments that are too large, or that the real one lacks, and can choose the wrong order."], "caution": "The crystal's structure or ground state is in some doubt; see the notes after the results.", "structure": {"cell": {"a": 3.058, "c": 12.287}, "sites": [["Ti", "2g", 0, 0, 0.1259], ["Ti", "2g", 0, 0, 0.3748], ["Mn", "1c", 0.5, 0.5, 0], ["Ru", "1d", 0.5, 0.5, 0.5], ["Ru", "2h", 0.5, 0.5, 0.2503]], "relaxed_in": "r²SCAN", "starting_structure": "a calculated one from the Alexandria database"}, "values": {"sites": {"Ti1": {"Vzz_1e21_V_per_m2": 0.13, "asymmetry": 0.0, "isotope": "49Ti", "quadrupole_coupling_size_MHz": 0.768, "highest_NQR_line_MHz": 0.165}, "Ti2": {"Vzz_1e21_V_per_m2": -0.1, "asymmetry": 0.0, "isotope": "49Ti", "quadrupole_coupling_size_MHz": 0.615, "highest_NQR_line_MHz": 0.132}, "Mn": {"Vzz_1e21_V_per_m2": -0.57, "asymmetry": 0.0, "Vzz_axis": "along c", "isotope": "55Mn", "quadrupole_coupling_size_MHz": 4.55, "highest_NQR_line_MHz": 1.37}, "Ru1": {"Vzz_1e21_V_per_m2": null}, "Ru2": {"Vzz_1e21_V_per_m2": 0.63, "asymmetry": 0.0, "isotope": "101Ru", "quadrupole_coupling_size_MHz": 7.05, "highest_NQR_line_MHz": 2.11}}}, "ground_state": {"method": "r²SCAN", "program": "dft", "energy_above_hull_meV_per_atom": 5, "magnetic_order": "ferrimagnetic", "kind_of_order_is_decided_in_this_method": false}, "notes_on_the_results": {"notes": ["In 10²¹ V/m², Vzz comes out as +0.27 (asymmetry 0.00) at Ru1. That isn't given as a value, since it changes much with the k-points.", "By Löwdin's projections, Mn's d orbitals hold 5.85 electrons, and dxy + dx²−y² − (dxz + dyz)/2 − dz² is −0.01, with z along the axis of Vzz. These counts move charge from anions to cations, so they compare only between sites with like neighbours, and to about 0.03 electron. A positive imbalance makes Vzz more positive, but uneven p orbitals, which aren't counted, often outweigh it.", "At Ti1, Ti2 and Ru2, a coarser mesh of k-points may change the gradient by up to a quarter, or by 0.04 × 10²¹ V/m² where it is small.", "The remaining notes are on the crystal's structure and ground state.", "The magnetic order is undecided, since the lowest states are too close to rank with confidence."]}, "run_times": {"this_property": ["r²SCAN single point with electric field gradients, 2 runs (8 atoms, spin-polarised): 64 s (1,734 k-points) and 94 s (3,528 k-points) on 16 vCPUs (AMD EPYC).", "r²SCAN single point (8 atoms, 768 k-points, spin-polarised): 2.1 min on 4 vCPUs (AMD EPYC).", "Together these used 50 vCPU-minutes."]}}